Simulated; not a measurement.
{"formula": "LiTi2O4", "space_group": "Fd-3m", "property": "relaxed structure and ground state", "method": {"name": "PBEsol", "program": "dft", "in_general": "The crystal is relaxed with density functional theory in a plane-wave PAW code, using PBEsol, a GGA functional, with spin. DFT starts from a learned potential's guess (PET-MAD or PET-OMat) where that lies near the starting structure, and from the starting structure too where the guess goes far. A few collinear magnetic orders are tried wherever a moment survives, and the relaxation keeps the starting symmetry unless such an order lowers it. All this is at 0 K, for perfectly ordered crystals, without zero-point energy, spin–orbit coupling, a Hubbard U or long-range dispersion forces."}, "values": {"volume_Å3_per_atom": 10.4, "density_g_per_cm3": 3.8, "formation_energy_eV_per_atom": -2.936, "band_gap_eV": 0.0, "magnetic_order": "none"}, "structure": {"origin_choice": 2, "cell": {"a": 8.35}, "sites": [["Li", "8a", 0.125, 0.125, 0.125], ["Ti", "16d", 0.5, 0.5, 0.5], ["O", "32e", 0.2622, 0.2622, 0.2622]], "relaxed_in": "PBEsol", "starting_structure": "a measured one from the Crystallography Open Database", "before_relaxation": {"space_group": "Fd-3m", "origin_choice": 2, "cell": {"a": 8.391}, "sites": [["Li", "8a", 0.125, 0.125, 0.125], ["Ti", "16d", 0.5, 0.5, 0.5], ["O", "32e", 0.265, 0.265, 0.265]]}}, "measured": ["Measured at an unlisted temperature: a = 8.391 Å (Deschanvres et al., Materials Research Bulletin, 1971; COD 1001100). The relaxed volume is 1.5% smaller. In the measured cell, the relaxed fractional coordinates put every atom within 0.05 Å of its measured place."], "notes_on_the_results": {"notes": ["Relaxed LiTi₂O₄: space group Fd-3m, 14 atoms in the primitive cell, 10.40 Å³ per atom, 3.80 g/cm³", "Neighbours: Li has 4 O at 1.98 Å [LiO₄ tetrahedron]. Ti has 6 O at 1.99 Å [TiO₆ octahedron, angles 84 to 96°]. O has 1 Li at 1.98 Å and 3 Ti at 1.99 Å. The shortest Ti–Ti distance is 2.95 Å, Li–Ti 3.46 Å and Li–Li 3.62 Å.", "Formation energy: −2.936 eV per atom, from bcc Li (space group Im-3m), ω-Ti (space group P6/mmm; PBEsol puts this form 14 meV per atom lower than hcp Ti) and O₂ molecules.", "Magnetism: no moments. No lower state came from starting with parallel or opposed spins. The first, coarse run had moments, which died in the relaxation.", "Band gap (PBEsol): none, so it is a metal. The density of states at the Fermi level, averaged over about 0.1 eV, is 0.42 per eV per atom."]}, "run_times": {"this_calculation": ["PBEsol single point, 10 runs: from 3 s (14 atoms, 5×5×5 k-mesh, light settings) to 10 s (28 atoms, 64 k-points, spin-polarised, light settings) on 4 vCPUs (AMD EPYC), summing to 51 s.", "PBEsol relaxation, 2 runs (14 atoms, 7×7×7 k-mesh, spin-polarised): 4 s (5 steps) and 6 s (6 steps) on 16 vCPUs (AMD EPYC).", "PBEsol single point with band energies (14 atoms, 7×7×7 k-mesh, bands at 68 k-points): 6 s on 4 vCPUs (AMD EPYC).", "Together these used 6.5 vCPU-minutes."]}}